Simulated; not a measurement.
{"formula": "NaGdOSe", "space_group": "I-4m2", "property": "Bader charges", "method": {"name": "r²SCAN, with Bader's analysis of the density", "program": "our DFT code", "known_error": "In our tests on over 100 crystals, our DFT code's and VASP's mean charges of an element differed by 0.01 e in the median, and by about 0.3 e at most, in perchlorates, where our DFT code's match a calculation with all the electrons."}, "notes": ["A Bader charge is not an oxidation state: in a salt it's usually smaller, and in an alloy it also counts how the atoms share the space.", "Our own script averages the atoms' charges, and gives any maximum of the density on a bond between two like atoms of a non-metal or metalloid to those atoms.", "The remaining notes are on the crystal's structure and ground state.", "The gap in r²SCAN is typically 20 to 30% too narrow, by our tests.", "r²SCAN can choose the wrong magnetic order, or give one to a crystal that really has none."], "values": {"mean_charges_e": {"Na": 0.84, "Gd": 2.04, "O": -1.39, "Se": -1.49}, "mean_basin_volumes_Å3": {"Na": 9.9, "Gd": 16.9, "O": 15.0, "Se": 43.4}}, "structure": {"cell": {"a": 4.03, "c": 20.988}, "sites": [["Na", "4e", 0, 0, 0.2016], ["Gd", "4f", 0, 0.5, 0.052], ["O", "2a", 0, 0, 0], ["O", "2b", 0, 0, 0.5], ["Se", "4e", 0, 0, 0.3425]], "relaxed_in": "r²SCAN", "starting_structure": "a calculated one from the Open Quantum Materials Database"}, "ground_state": {"method": "r²SCAN", "program": "our DFT code", "energy_above_hull_meV_per_atom": 73, "magnetic_order": "antiferromagnetic"}, "notes_on_the_results": {"notes": ["The remaining notes are on the crystal's structure and ground state.", "The crystal's relaxation began in space group C2 with 8 atoms in the primitive cell, and ended within 0.03 Å of the higher symmetry of space group I-4m2."]}, "run_times": {"this_property": ["Our DFT code, r²SCAN single point with Bader charges (8 atoms, 243 k-points, spin-polarised): 88 s on 16 vCPUs (Intel Xeon)."]}}